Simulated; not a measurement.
{"formula": "Mg4Te3S", "space_group": "Pmn2_1", "property": "point defect", "of": {"defect": "Li on Mg's site", "site": ["Mg", "4b", 0.2308, 0.6783, 0.0009]}, "method": {"name": "HSE06 supercell at one k-point, with the atoms held where r²SCAN+rVV10 left them after a search in PBEsol, and corrected for its size", "program": "VASP 6.6.1, with our DFT code for the band gap and the permittivities, and pydefect 0.10.1 for the correction", "known_error": "Only two deep acceptors' levels were checked, which were 0.06 and 0.13 eV deeper than measured; it binds localised holes less deeply than our study in r²SCAN, by up to 2 eV in the widest gaps."}, "notes": ["Only the nearest neighbours are listed, so longer bonds may be left out.", "The remaining notes are on the crystal's structure and ground state.", "The gap in r²SCAN+rVV10 is typically 20 to 30% too narrow, by our tests.", "With spin–orbit coupling a gap in r²SCAN+rVV10 is usually too narrow, so it needn't be nearer the real one than the gap without."], "caution": "Some of these results are doubtful; see the notes after them.", "values": {"host_band_gap_eV": 3.34, "stable_charges": [0, -1], "further_charges_may_be_stable": true, "transition_levels": [{"charges": "0/-1", "above_valence_band_eV": null, "below_conduction_band_eV": null}]}, "structure": {"cell": {"a": 8.837, "b": 7.648, "c": 7.172}, "sites": [["Mg", "2a", 0, 0.1335, 0], ["Mg", "2a", 0, 0.8259, 0.4546], ["Mg", "4b", 0.2308, 0.6783, 0.0009], ["Te", "2a", 0, 0.1581, 0.6114], ["Te", "4b", 0.2481, 0.3301, 0.1127], ["S", "2a", 0, 0.8285, 0.1112]], "relaxed_in": "r²SCAN+rVV10", "starting_structure": "a calculated one from the Alexandria database"}, "ground_state": {"method": "r²SCAN+rVV10", "program": "our DFT code", "energy_above_hull_meV_per_atom": 28, "magnetic_order": "none"}, "notes_on_the_results": {"notes": ["Charges from +1 to −1 were calculated, in a supercell of 48 atoms whose images lie 10.5 Å apart. There, at one mean-value k-point, away from Γ, VASP relaxed eleven defect structures with PBEsol, and then, with r²SCAN+rVV10, the best at each charge that the defect held. A relaxation stops, often at its first step in the second functional, once it is predicted to gain under 4 meV more in the first or 8 meV in the second, and that gain is counted. One that runs out of steps may have up to 50 meV left. The size correction (after Kumagai and Oba) uses a static permittivity of 7.1 to 7.6 by axis. Of three sites it is on the one that is lowest at a charge of −1, by 0.02 and 0.03 eV in PBEsol. Its other charges were started only there, and on another site its levels may differ.", "VASP then ran HSE06 on two of the defect's structures and on the perfect cell, with the atoms held. Those are the states that were stable in r²SCAN or might become so, and the hybrid hasn't tested any other charge. The valence-band top is the perfect cell's highest level, moved by r²SCAN's step from its k-point to the true top, and the gap of 3.3 eV is HSE06's by our DFT code. These values leave out spin–orbit coupling, which narrows the ground state's gap by 0.18 eV.", "As the Fermi level rises through the gap, the defect's charge goes from 0 to −1. (0/−1) isn't settled: at a charge of 0, the study in r²SCAN, with self-interaction taken out, traps its hole, and the hybrid binds it less than that study does, and by under 0.6 eV if at all, on a structure from that study. It isn't known whether the defect can turn positive.", "Counting from the valence-band top, the study from r²SCAN+rVV10's energies, in the same gap, has (0/−1) at 0.93 eV. That study's energy at a charge of 0 isn't plain r²SCAN's, whose self-interaction tends to spread a carrier. The trapped hole's energy is taken from its orbital, as calculated in the same structure without that carrier.", "At a charge of −1, it has 1 S at 2.45 Å and 3 Te at 2.75 to 2.79 Å, where Mg had 1 S at 2.47 Å and 3 Te at 2.79 Å.", "With self-interaction taken out, the study in r²SCAN traps a hole 0.93 eV from the valence-band top, at a charge of 0. Methods can differ by half an eV or more on such a carrier, even on one structure.", "At a charge of +1 at least one starting structure didn't settle, or rearranged the whole cell, and is left out.", "These further numbers aren't settled. A state at a charge of 0 isn't counted, since a carrier is bound less than in r²SCAN with its self-interaction taken out. If it is counted, then by HSE06's own states, at 0 and −1, (0/−1) lies 0.55 eV above the valence-band top.", "No starting structure put a second hole into the first one's distortion, so a state with two may lie lower than any here, which would deepen its level or add one.", "HSE06 often makes so wide a gap too narrow, by a few tenths of an eV or, in the widest, by over 2 eV, so levels may lie further from one edge or both than is given, and one just inside the true gap may be missed.", "The remaining notes are on the crystal's structure and ground state.", "Learned potentials relaxed some other structures of this formula and put them higher, and DFT didn't calculate them, so one may still be lower."]}, "run_times": {"this_property": ["Our DFT code, r²SCAN single point, 2 runs (16 atoms): 15 s (24 k-points) and 38 s (96 k-points) on 4 vCPUs (AMD EPYC).", "Our DFT code, r²SCAN single point with band energies (16 atoms, 24 k-points, bands at 57 k-points): 16 s on 16 vCPUs (AMD EPYC).", "Our DFT code, r²SCAN single point with band energies, 2 runs (16 atoms): 25 s (24 k-points, bands at 11 k-points) and 28 s (54 k-points, bands at 4 k-points) on 4 vCPUs (AMD EPYC).", "Our DFT code, HSE06 single point with band energies (16 atoms, 3×3×3 k-mesh, bands at 3 k-points): 2.4 min on 16 vCPUs (AMD EPYC).", "Our DFT code, r²SCAN DFPT Γ-point phonons, permittivity and Born charges with their ground state (16 atoms, 24 k-points, further k-points of its own for the field's response): 1.7 min on 16 vCPUs (AMD EPYC).", "pydefect, finite-size charge corrections, 19 runs: 2 to 5 s each on 4 vCPUs (AMD EPYC), summing to 46 s.", "Its runs, timed or not, include those on the perfect crystal, and the semilocal search for the defect's structures."]}}